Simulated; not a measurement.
{"formula": "ErVO4", "space_group": "I4_1/amd", "property": "the elastic constants, and the bulk, shear and Young's moduli", "method": {"name": "small strains, starting from the crystal as relaxed in optB88-vdW", "program": "VASP 6.6.1", "run_in": "optB88-vdW", "as_run": ["VASP strained the relaxed crystal, in optB88-vdW."], "in_general": "The cell is strained slightly along each independent direction, its atoms are relaxed, and the elastic constants are read from the stresses, in the ground state's own method and magnetic order. The moduli are Hill's means for a dense polycrystal at 0 K. They say how a perfect crystal gives at first, and nothing of when it yields or breaks. Our DFT code, VASP or ABINIT gives the forces and stresses, and our own scripts fit the constants to them. Outside our DFT code they also relax the atoms, and they correct VASP's stress for its cutoff.", "caveats": ["Our PAW files hold the 4f electrons of Er in the core, as those of a trivalent ion, so its 4f moments and levels are left out unless a method treats that shell by name."]}, "notes": ["VASP strained the relaxed crystal, in optB88-vdW."], "caution": "Some of these results are doubtful; see the notes after them.", "structure": {"origin_choice": 2, "cell": {"a": 7.095, "c": 6.269}, "sites": [["Er", "4a", 0, 0.75, 0.125], ["V", "4b", 0, 0.25, 0.375], ["O", "16h", 0, 0.0641, 0.1996]], "relaxed_in": "optB88-vdW", "starting_structure": "a measured one from the Crystallography Open Database"}, "values": {"bulk_modulus_in_GPa": 143, "shear_modulus_in_GPa": 54, "Young's_modulus_in_GPa": 144}, "notes_on_the_results": {"notes": ["Elastic constants in GPa (atoms relaxed under strains of about 1%, x along a and y in the plane of a and b): C₁₁ = 264, C₁₂ = 53.2, C₁₃ = 88.9, C₃₃ = 313, C₄₄ = 47.5, C₆₆ = 19.6.", "A polycrystal, by Hill's mean: bulk modulus 143 GPa, shear modulus 53.9 GPa, Young's modulus 144 GPa, Poisson's ratio 0.33. The crystal is so anisotropic that the mean is only a rough guide, since Reuss's and Voigt's bounds put the shear modulus between 44.2 and 63.6 GPa."]}, "run_times": {"this_calculation": ["The learned potential PET-OMat, finite-difference Hessian to precondition DFT's relaxation, 4 runs (12 atoms): 10 to 11 s each on 4 vCPUs (AMD EPYC), summing to 42 s.", "VASP, optB88-vdW relaxation in a fixed cell for the elastic constants, 4 runs (12 atoms, 5×5×5 k-mesh, 3 steps): 3.1 to 4.5 min each on 16 vCPUs, summing to 16 min.", "Together these used 4.2 vCPU-hours."]}}